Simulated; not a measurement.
{"formula": "Ag2V3PoS6", "space_group": "P-62m", "property": "band gap", "method": {"name": "HSE06, without phonons or spin–orbit coupling, but for the values that name the coupling", "program": "dft", "known_error": "In our tests on 44 magnetic insulators of 3d metals, HSE06 missed the measured gap, mostly an edge of absorption, by 0.7 eV on average, and was usually too wide."}, "notes": ["Whether the gap is direct is judged in the zone of the magnetic cell, which is twice as large as the crystal's primitive cell and folds its bands.", "HSE06 can open a false gap in a magnetic chalcogenide, pnictide or intermetallic compound of V, Cr, Fe, Co or Ni that is really a metal, or make a real gap far too wide: in one of our tests three times the measured one.", "That is with the moments along c, and is only an estimate, since a magnet's band edges may be other states in the two methods.", "The remaining notes are on the crystal's structure and ground state.", "Nearly all the compounds of Po from which the hull is built are copies of like elements' compounds, so a missing competing phase is likelier than usual.", "r²SCAN can choose the wrong magnetic order, or give one to a crystal that really has none."], "caution": "The crystal's structure or ground state is in some doubt; see the notes after the results.", "structure": {"cell": {"a": 5.603, "c": 8.131}, "sites": [["Ag", "2c", "1/3", "2/3", 0], ["V", "3g", 0.3442, 0, 0.5], ["Po", "1a", 0, 0, 0], ["S", "2e", 0, 0, 0.332], ["S", "4h", "1/3", "2/3", 0.3186]], "relaxed_in": "r²SCAN", "starting_structure": "a calculated one, made by putting other elements into a structure from the Materials Project or the Crystallography Open Database, with its cell estimated from like compounds, by learned potentials and a fit to DFT's volumes"}, "values": {"band_gap_eV": 0.71, "gap_type": "indirect", "least_direct_gap_eV": 0.77, "band_gap_with_spin_orbit_eV": 0.74}, "ground_state": {"method": "r²SCAN", "program": "dft", "energy_above_hull_meV_per_atom": 0, "band_gap_eV": 0.14, "band_gap_with_spin_orbit_eV": 0.17, "magnetic_order": "antiferromagnetic"}, "notes_on_the_results": {"notes": ["The gap with spin–orbit coupling is HSE06's, plus the 0.03 eV that the coupling adds to the gap in r²SCAN on this structure.", "The coupling changes the ground state's gap by at most a third, and on average narrows its direct gaps by under a third of the least one, so the bands are taken not to be inverted by it.", "The remaining notes are on the crystal's structure and ground state.", "In its magnetic order, a distortion shifts atoms by up to 0.02 Å, which is averaged out in the structure that is given.", "The ground state's band edges weren't searched for again with spin–orbit coupling, so its gap with that may be too wide."]}, "run_times": {"this_property": ["HSE06 single point with band energies, 2 runs (24 atoms, 24 k-points, spin-polarised): 8.6 min (bands at 9 k-points) and 11 min (bands at 5 k-points) on 16 vCPUs (Intel Xeon).", "HSE06 single point with band energies (24 atoms, 24 k-points, bands at 9 k-points, spin-polarised): 5.6 min on 32 vCPUs (Intel Xeon).", "PBEsol+U single point, 6 runs (24 atoms, 8 k-points, spin-polarised): 49 s to 1.8 min each on 4 vCPUs (Intel Xeon), summing to 8.3 min.", "PBEsol+U search for the lowest filling of the orbitals (24 atoms, 8 k-points, spin-polarised, light settings): 4.5 min on 4 vCPUs (Intel Xeon).", "Together these used 9.0 vCPU-hours."]}}